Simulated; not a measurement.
{"formula": "Ag3MoBr2Cl6", "space_group": "C2/m", "property": "band gap", "method": {"name": "HSE06, without phonons or spin–orbit coupling", "program": "dft", "known_error": "In our one test on a magnet of a 4d or 5d metal HSE06's gap was about 2 eV wider than the measured one, and in 44 magnetic insulators of 3d metals it missed by 0.7 eV on average."}, "notes": ["The least direct gap is taken within one spin.", "An atomic sphere holds only a third to three quarters of a 4d or 5d ion's spin.", "Coordinates of k are in the reciprocal axes of the conventional cell.", "The remaining notes are on the crystal's structure and ground state.", "r²SCAN+U+rVV10 can choose the wrong magnetic order, or give one to a crystal that really has none."], "caution": "The crystal's structure or ground state is in some doubt; see the notes after the results.", "values": {"band_gap_eV": 0.06, "gap_type": "indirect, but nearly direct", "valence_top_at": "zone-boundary point k = (1, 0, 0)", "conduction_bottom_at": "zone-boundary point k = (0.5, 0.5, −0.5)", "least_direct_gap_eV": 0.08, "least_direct_gap_at": "zone-boundary point k = (1, 0, 0)", "sizes_of_the_largest_moments_within_atomic_spheres_μB": {"Mo": 1.79, "Ag": 0.25, "Br": 0.22}}, "structure": {"cell": {"a": 13.609, "b": 7.375, "c": 5.767, "beta": 91.54}, "sites": [["Ag", "2a", 0, 0, 0], ["Ag", "4f", 0.25, 0.25, 0.5], ["Mo", "2d", 0, 0.5, 0.5], ["Br", "4i", 0.179, 0, 0.2265], ["Cl", "4i", 0.3571, 0, 0.7447], ["Cl", "8j", 0.0801, 0.2632, 0.7368]], "relaxed_in": "r²SCAN+U+rVV10 (U = 2.7 eV on Mo)", "starting_structure": "a calculated one from the Alexandria database"}, "ground_state": {"method": "r²SCAN+U+rVV10", "program": "dft", "energy_above_hull_meV_per_atom": 19, "band_gap_eV": 0.0, "magnetic_order": "ferrimagnetic"}, "notes_on_the_results": {"notes": ["Both edges belong to the majority spin.", "The remaining notes are on the crystal's structure and ground state.", "In its magnetic order, a distortion strains the crystal by up to 1.2% and shifts atoms by up to 0.09 Å, which is averaged out in the structure that is given.", "The crystal comes out as a metal with its U, which suits insulators: a U favours moments, and an order of charges or orbitals that would open a gap can be missed."]}, "run_times": {"this_property": ["HSE06 single point with band energies, 5 runs (12 atoms, 60 k-points, spin-polarised): from 31 s to 58 s (both of those: bands at 9 k-points) on 32 vCPUs, summing to 3.2 min.", "PBEsol+U single point, 6 runs (12 atoms, 12 k-points, spin-polarised): 7 to 10 s each on 4 vCPUs, summing to 52 s.", "PBEsol+U search for the lowest filling of the orbitals (12 atoms, 12 k-points, spin-polarised, light settings): 10 s on 4 vCPUs (AMD EPYC).", "Together these used 1.8 vCPU-hours."]}}